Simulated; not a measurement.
{"conductor": "IrAl (CsCl type)", "grain_boundary": "asymmetric 44.4° boundary (1 -11 5)/(-1 -1 1) (Σ21)", "series": ["Asymmetric high-angle grain boundaries in IrAl (CsCl type)", "The asymmetric 44.4° boundary (1 -11 5)/(-1 -1 1) (Σ21) in cubic conductors"], "method_of_the_energies": "Plane-wave PAW DFT in our DFT code, at 0 K, without vibrations or spin–orbit coupling. The periodic cell has 266 atoms, and two boundaries about 17 Å apart, which an inversion makes alike. r²SCAN relaxed its atoms (to 0.015 eV/Å, on a coarser mesh, and without the program's test for saddles) and its third vector. The energies are single points on a mesh of 18 k-points in the whole zone, in a single layer along the normal, with a Gaussian smearing of 0.15 eV extrapolated to none, and with the search for lower electronic states on. Those in PBEsol and RPBE are on r²SCAN's structures, scaled evenly to each method's own bulk volume. The plane waves fade out smoothly around 570 eV in r²SCAN, 450 eV in PBEsol and 450 eV in RPBE. The boundary's energy is the excess over the perfect crystal, on the same k-points in the plane, so that much of their error cancels.", "method_of_the_resistance": "Landauer transmission at zero bias between two semi-infinite perfect crystals, from plane-wave PAW DFT in our DFT code, in r²SCAN, PBEsol, LAK (the meta-GGA of Lebeda, Aschebrock and Kümmel) and PBEsol+SOC (with spin–orbit coupling), all on one structure. The junction's potential comes from a slab of 377 atoms, with about 15 Å or more of each crystal, k-points that span 38 Å or more, a Gaussian smearing of 0.1 eV and no search for lower electronic states. Each crystal's potential comes from a bulk run of its own. The plane waves fade out smoothly around 570 eV in r²SCAN, 330 eV in PBEsol, 570 eV in LAK and 330 eV in PBEsol+SOC. The conductance per area, G, is averaged over the electrons' energies at 300 K, with the atoms at rest, and is summed over 58 inequivalent k-points in r²SCAN, on a fixed mesh of 14×8. With G₁ and G₂ the perfect crystals' ballistic conductances, the specific resistance is 1/G − (1/G₁ + 1/G₂)/2, a formula that takes the arriving electrons' directions to be randomised. 1 fΩ m² is 10⁻¹⁵ Ω m². The junction is one boundary of the periodic cell, cut midway to the next on each side, and not relaxed again. The program's second, refined self-consistent run was left out.", "structure_found_by": "Learned potentials only proposed the structures. 4 independent searches, and one more from their best, made 13,880 trials on the learned NEP89 and PET-MAD-XS, many with annealing, that varied the grains' slide and the boundary's number of atoms, and exchanged unlike atoms, at the crystal's own composition. The learned PET-MAD ranked the best, and another learned potential annealed the lowest again. r²SCAN relaxed 16 candidates, and this is the lowest that ended soundly, as the relaxation's mesh ranked them. No larger repeat was tried, and the search kept the boundary to a layer about 10 Å thick.", "tests": "These tests began from our usual meshes, which have a single layer of k-points along the normal. We tested one randomly drawn high-angle boundary in each of nine conductors, in r²SCAN. Grains about 1.7 times as thick changed the energy by at most 3%. Outside MoSi2, they changed the resistance by 4% in Cu and by under 2% in the rest. In six, 18 Å of each crystal in place of 11, and a finer sum over k-points, each changed the resistance by under 1%. MoSi2's changed by 7% with a longer slab and by 2% with a finer sum. Searches twice as long, from other seeds, changed the energy by at most 1.9% for eight boundaries in elemental metals and eight in compounds, but two of their resistances by 5 and 9%. For one boundary each in CoAl, RhAl, IrAl, NiSi and NiSi2, 22 Å of each crystal in place of 15 changed the resistance by at most 0.4%, though a crystal's potential had strayed by up to 0.5 eV. On 15 ordered grain boundaries in 11 conductors, 25 Å of each crystal in the slab changed the resistance by at most 0.5%. As a second code, SIESTA with TBtrans repeated 21 of our smaller general boundaries and faults in PBEsol, on the same structures and by the same formula. Of those, 9 had guests, and all were drawn at random. Our DFT code's whole resistance differed from SIESTA's by a median 0.9%, and by at most 19%.", "lab_check": "We found no usable measurement of the resistance of a boundary or fault in such a compound. On elemental metals' clean boundaries this method missed its lab check, as in earlier studies, since real polycrystals resisted up to several times as much. These energies haven't been compared with measurements.", "geometry": {"chosen": "At random, from the boundaries with unlike planes on the two sides that fit a small periodic cell, are turned by over 15° and lie over 10° from a symmetric one, leaving out those near Σ3 to Σ11. It stands for a general boundary, but isn't a draw from a real film's.", "lower grain": {"plane": "(1 -11 5)", "along_x": "[-1 -1 -2]"}, "upper grain": {"plane": "(-1 -1 1)", "along_x": "[-1 -1 -2]"}, "disorientation_deg": 44.4, "that_smallest_equivalent_rotation's_axis_from_the_boundary's_normal_deg": 90, "sigma": 21, "largest_strain_of_either_grain_in_the_plane_percent": 0.0, "r²SCAN_lattice_constants_A": [2.994, 2.994, 2.994]}, "doubts": ["Some of these results are doubtful; see the notes after them."], "energy_J_m2": {"r²SCAN": 1.55, "PBEsol": 1.5, "RPBE": 1.31}, "resistance": {"r²SCAN": {"specific_resistance_fOhm_m2": 6.8, "conductance_per_fOhm_m2": 0.09979, "perfect_crystal's_ballistic_conductance_per_fOhm_m2": {"lower grain": 0.309, "upper grain": 0.311}, "percent_of_channels_reflected": {"lower grain": 67.7, "upper grain": 68.0}, "percent_that_must_reflect_for_want_of_a_channel_at_the_same_wavevector_of_this_cell": {"lower grain": 7.0, "upper grain": 8.0}, "change_in_the_resistance_on_every_other_k_point_percent": -6.1}, "PBEsol": {"specific_resistance_fOhm_m2": 6.16, "conductance_per_fOhm_m2": 0.1084, "perfect_crystal's_ballistic_conductance_per_fOhm_m2": 0.326, "percent_of_channels_reflected": 66.8, "percent_that_must_reflect_for_want_of_a_channel_at_the_same_wavevector_of_this_cell": 7.0, "change_in_the_resistance_on_every_other_k_point_percent": -4.4}, "LAK": {"specific_resistance_fOhm_m2": 8.19, "conductance_per_fOhm_m2": 0.08525, "perfect_crystal's_ballistic_conductance_per_fOhm_m2": {"lower grain": 0.282, "upper grain": 0.284}, "percent_of_channels_reflected": {"lower grain": 69.7, "upper grain": 70.0}, "percent_that_must_reflect_for_want_of_a_channel_at_the_same_wavevector_of_this_cell": {"lower grain": 8.0, "upper grain": 9.0}, "change_in_the_resistance_on_every_other_k_point_percent": -6.0}, "PBEsol+SOC": {"specific_resistance_fOhm_m2": 7.22, "conductance_per_fOhm_m2": 0.09534, "perfect_crystal's_ballistic_conductance_per_fOhm_m2": 0.306, "percent_of_channels_reflected": 68.8, "percent_that_must_reflect_for_want_of_a_channel_at_the_same_wavevector_of_this_cell": 9.0, "change_in_the_resistance_on_every_other_k_point_percent": 1.0}}, "its_range_across_methods_as_percent_of_their_mean": 28.7, "resistivity_that_one_such_boundary_across_a_line_every_10_nm_would_add_uOhm_cm": {"r²SCAN": 68.0, "PBEsol": 61.6, "LAK": 81.9, "PBEsol+SOC": 72.2}, "resistance_over_that_of_a_wall_that_scatters_every_electron_at_random": {"r²SCAN": 2.1, "PBEsol": 2.0, "LAK": 2.3, "PBEsol+SOC": 2.2}, "copper_by_the_same_methods": {"of": "the same boundary", "specific_resistance_fOhm_m2": {"r²SCAN": 0.205, "PBEsol": 0.205, "LAK": 0.212}, "this_one's_over_that": {"r²SCAN": 33, "PBEsol": 30, "LAK": 39}}, "another_form_of_this_boundary": {"about": "In r²SCAN, the next form, as the relaxation's mesh ranked them.", "energy_J_m2": 1.55, "specific_resistance_fOhm_m2": 8.78}, "the_boundary": {"about": "In r²SCAN, against the perfect crystal with as many atoms. An atom is disturbed if its dozen or so nearest neighbours lie, as a root mean square, over 0.26 Å from their places on either side, where one of the wrong element counts as missing.", "repeat's_area_A2": 108.7, "excess_volume_A3_per_A2": 0.45, "disturbed_atoms_per_nm2": 41.4, "thickness_of_their_layer_A": 7.3, "change_in_pairs_within_2.79_A_per_nm2": {"Al–Al": 6.4, "Al–Ir": -29.5, "Ir–Ir": 2.8}, "shortest_distances_A": {"Al–Al": {"here": 2.51, "in_the_bulk": 2.99}, "Al–Ir": {"here": 2.33, "in_the_bulk": 2.59}, "Ir–Ir": {"here": 2.67, "in_the_bulk": 2.99}}, "roomiest_hole's_distance_to_its_atoms_A": {"here": 2.22, "in_the_bulk": 1.67}}, "structure": {"repeat_in_the_plane_A": [[7.3328, 0.0, 0.0], [3.6664, 14.8176, 0.0]], "lower_crystal": {"fills_the_heights_below_A": -0.062, "vectors_A": [[-7.3328, 0.0, 0.0], [3.6664, -14.8176, 0.0], [-1.2221, 2.7216, 0.2469]], "atoms_A": [["Ir", 1.833, 7.409, 0.0], ["Al", -0.611, 8.014, -0.617]]}, "atoms_between_A": [["Ir", 1.833, 7.409, 0.0], ["Al", 6.727, 1.363, 0.138], ["Ir", 7.938, 10.127, 0.228], ["Al", 5.513, 4.082, 0.395], ["Ir", 6.711, 12.847, 0.455], ["Al", 4.283, 6.803, 0.626], ["Ir", 1.834, 0.76, 0.732], ["Al", 3.055, 9.522, 0.857], ["Ir", 7.96, 3.482, 1.007], ["Al", 9.166, 12.248, 1.099], ["Ir", 6.738, 6.197, 1.252], ["Al", 4.283, 0.163, 1.365], ["Ir", 5.5, 8.914, 1.454], ["Al", 3.072, 2.879, 1.636], ["Ir", 4.273, 11.644, 1.697], ["Al", 1.852, 5.592, 1.883], ["Ir", 10.396, 14.375, 1.973], ["Al", 7.959, 8.307, 2.106], ["Ir", 5.527, 2.279, 2.257], ["Al", 6.726, 11.034, 2.322], ["Ir", 4.308, 4.987, 2.488], ["Al", 5.508, 13.775, 2.576], ["Ir", 3.071, 7.7, 2.708], ["Al", 0.637, 1.683, 2.874], ["Ir", 9.172, 10.434, 2.932], ["Al", 6.759, 4.382, 3.143], ["Ir", 7.934, 13.166, 3.148], ["Al", 5.537, 7.09, 3.353], ["Ir", 3.072, 1.076, 3.439], ["Al", 4.286, 9.826, 3.579], ["Ir", 1.872, 3.79, 3.73], ["Al", 10.376, 12.58, 3.826], ["Ir", 7.979, 6.49, 3.975], ["Al", 5.521, 0.462, 4.123], ["Ir", 6.74, 9.22, 4.149], ["Ir", 5.503, 11.954, 4.367], ["Al", 4.313, 3.193, 4.403], ["Al", 3.115, 5.864, 4.623], ["Ir", 4.324, 14.694, 4.667], ["Al", 9.183, 8.606, 4.831], ["Ir", 6.796, 2.589, 4.989], ["Al", 7.955, 11.369, 5.031], ["Ir", 5.569, 5.28, 5.243], ["Al", 6.788, 14.089, 5.316], ["Ir", 4.331, 7.993, 5.38], ["Ir", 3.05, 10.743, 5.616], ["Al", 1.904, 2.0, 5.668], ["Ir", 9.207, 13.441, 5.893], ["Al", 8.003, 4.662, 5.953], ["Al", 6.788, 7.387, 6.108], ["Ir", 4.36, 1.385, 6.149], ["Al", 5.523, 10.171, 6.256], ["Al", 4.255, 12.834, 6.448], ["Ir", 3.116, 4.098, 6.499], ["Ir", 1.912, 6.776, 6.65], ["Al", 6.887, 0.728, 6.815], ["Ir", 7.989, 9.594, 6.882], ["Ir", 6.713, 12.233, 7.038], ["Al", 5.579, 3.428, 7.186], ["Al", 3.078, 8.901, 7.394], ["Ir", 2.041, 0.174, 7.409], ["Al", 4.437, 6.096, 7.419], ["Ir", 0.753, 2.924, 7.804], ["Al", 9.1, 11.744, 7.963], ["Ir", 5.574, 8.401, 8.028], ["Ir", 6.88, 5.612, 8.087], ["Ir", 4.187, 10.904, 8.301], ["Al", 4.798, 0.505, 8.383], ["Al", 8.07, 7.82, 8.603], ["Al", 4.892, 13.162, 8.851], ["Ir", 3.681, 2.857, 8.958], ["Al", 2.049, 4.936, 9.063], ["Al", 6.654, 10.61, 9.156], ["Ir", 3.288, 7.246, 9.232], ["Ir", 7.263, 0.685, 9.279], ["Ir", 7.346, 13.399, 9.353], ["Al", 6.112, 2.936, 9.785], ["Al", 2.46, 9.581, 9.9], ["Al", 2.418, 0.801, 9.907], ["Al", 5.923, 7.059, 10.023], ["Al", 9.756, 13.49, 10.116], ["Ir", 4.787, 4.992, 10.698], ["Ir", 1.198, 2.935, 10.729], ["Ir", 4.846, 9.304, 10.755], ["Ir", 8.475, 11.394, 10.884], ["Ir", 8.411, 7.107, 10.89], ["Ir", 4.829, 0.827, 10.918], ["Ir", 4.811, 13.604, 11.143], ["Al", 7.25, 4.995, 11.485], ["Al", 3.659, 11.419, 11.555], ["Al", 3.585, 2.947, 11.578], ["Al", 7.262, 9.275, 11.579], ["Al", 3.566, 7.141, 11.674], ["Al", 7.282, 0.876, 11.762], ["Al", 7.264, 13.519, 11.802], ["Ir", 6.05, 2.948, 12.526], ["Ir", 2.365, 5.029, 12.532], ["Ir", 6.012, 7.149, 12.539], ["Ir", 2.371, 9.299, 12.548], ["Ir", 6.019, 11.402, 12.614], ["Ir", 2.419, 0.866, 12.64], ["Ir", 9.704, 13.527, 12.676], ["Al", 4.798, 5.041, 13.3], ["Al", 4.814, 9.292, 13.334], ["Al", 1.164, 2.958, 13.349], ["Al", 8.476, 7.158, 13.38], ["Al", 8.472, 11.394, 13.409], ["Al", 4.838, 0.834, 13.454], ["Al", 4.834, 13.518, 13.558], ["Ir", 7.243, 5.048, 14.238], ["Ir", 3.591, 7.176, 14.25], ["Ir", 7.259, 9.268, 14.262], ["Ir", 3.622, 2.947, 14.288], ["Ir", 3.577, 11.4, 14.311], ["Ir", 7.282, 0.844, 14.336], ["Ir", 7.27, 13.521, 14.361], ["Al", 2.367, 5.049, 15.068], ["Al", 6.031, 7.164, 15.09], ["Al", 2.37, 9.287, 15.111], ["Al", 6.045, 2.948, 15.122], ["Al", 6.035, 11.389, 15.133], ["Al", 2.395, 0.838, 15.175], ["Al", 9.717, 13.525, 15.193], ["Ir", 8.482, 7.167, 15.968], ["Ir", 4.811, 5.057, 15.969], ["Ir", 4.82, 9.287, 15.986], ["Ir", 1.158, 2.944, 15.999], ["Ir", 8.479, 11.401, 16.025], ["Ir", 4.833, 0.824, 16.048], ["Ir", 4.824, 13.526, 16.068], ["Al", 7.254, 5.044, 16.815], ["Al", 3.589, 7.17, 16.817], ["Al", 7.263, 9.292, 16.85], ["Al", 3.598, 2.938, 16.865], ["Al", 3.6, 11.403, 16.88], ["Al", 7.274, 13.524, 16.912], ["Al", 7.275, 0.833, 16.914]], "upper_crystal": {"fills_the_heights_above_A": 17.297, "vectors_A": [[-3.6664, -2.1168, 0.0], [0.0, -4.2336, 0.0], [1.2221, 2.1168, 1.7284]], "atoms_A": [["Ir", 6.043, 2.938, 17.729], ["Al", 3.598, 2.938, 16.865]]}}, "notes_on_the_results": {"doubts": ["In r²SCAN another form, within 0.01 J/m² of this one, resists 29% more.", "In r²SCAN, PBEsol, LAK and PBEsol+SOC: a crystal's potential in the slab strays from its bulk's by over 0.15 eV somewhere, so the slab may be too short."]}, "run_times": ["r²SCAN relaxation of the bulk, in our DFT code (2 atoms): 7 s on 16 vCPUs (AMD EPYC).", "search for the boundary's low forms, on the learned potentials NEP89, PET-MAD-XS and PET-MAD, 5 runs: 6,017 to 6,079 s each on 32 vCPUs (AMD EPYC).", "anneals by molecular dynamics, and relaxations with a learned potential, and not DFT, 3 runs (258 to 270 atoms): 611 to 766 s each on one shared H100.", "r²SCAN relaxation of a form of the boundary, in our DFT code, 16 runs (240 to 270 atoms): 18 to 32 s each on one H100.", "r²SCAN single points of the grains' perfect crystals, in our DFT code, 2 runs (2 atoms): 17 to 20 s each on one H100.", "r²SCAN single point of the bicrystal, in our DFT code, 2 runs (266 to 270 atoms): 110 to 128 s each on one H100.", "PBEsol relaxation of the bulk, in our DFT code (2 atoms): 7 s on one H200.", "PBEsol single point of the bicrystal, in our DFT code (266 atoms): 61 s on one H100.", "PBEsol single points of the grains' perfect crystals, in our DFT code (2 atoms): 18 s on one H100.", "RPBE relaxation of the bulk, in our DFT code (2 atoms): 13 s on one H200.", "RPBE single point of the bicrystal, in our DFT code (266 atoms): 47 s on one H100.", "RPBE single points of the grains' perfect crystals, in our DFT code (2 atoms): 21 s on one H100.", "r²SCAN transmission in our DFT code, 2 runs (377 to 379 atoms): 318 to 326 s each on one H100.", "PBEsol transmission in our DFT code (377 atoms): 233 s on one H100.", "LAK transmission in our DFT code (377 atoms): 387 s on one H100.", "PBEsol+SOC transmission in our DFT code (377 atoms): 2,174 s on one H100."]}